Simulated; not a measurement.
{"formula": "LiNbO3", "space_group": "R3c", "property": "point defect", "of": {"defect": "P on Nb's site"}, "method": {"name": "DD-RSH-CAM supercell at one k-point, with the atoms relaxed from where r²SCAN left them after a search in PBEsol, and corrected for its size, with r²SCAN's changes of energy in a larger supercell of 190 atoms", "program": "VASP 6.6.1, with our DFT code for the band gap and the permittivities, and pydefect 0.10.1 for the correction", "known_error": "This sort of defect wasn't checked systematically, but donors' levels deeper than 0.1 eV were 0.4 eV from measured ones on average, and anion vacancies' 0.2 eV; those tests had no larger supercell and no relaxation in the hybrid. This method failed a later check on impurities of many sorts, though it would have passed without the cases in Ge. It missed 6 of 24 measured levels, and we allowed at most a fifth. With each missed one put at a band edge, it was off by 19% of the gap on average, and a guess of mid-gap by 28%. That leaves out 82 more, which it hadn't settled or hadn't been run for. Of the 17 in hosts other than Ge it missed 3, and was off by 14%, against that guess's 25%."}, "notes": ["Charges from +4 to −2 were calculated, in a supercell of 80 atoms whose images lie 10.3 Å apart. There, at one mean-value k-point, away from Γ, VASP relaxed 44 defect structures with PBEsol, and then, with r²SCAN, the best at each charge that the defect held. A relaxation stops, often at its first step in the second functional, once it is predicted to gain under 4 meV more in the first or 8 meV in the second, and that gain is counted. One that runs out of steps may have up to 50 meV left. The size correction (after Kumagai and Oba) uses a static permittivity of 24 to 39 by axis.", "An electron that might trap itself beside it wasn't sought. This P has no valence electron left to give once the defect's charge is 0, so at +2 and +4 the further holes are on the host's atoms. Only the nearest neighbours are listed, so longer bonds may be left out.", "The remaining notes are on the crystal's structure and ground state.", "In a wide-gap oxide of Ti, V, Nb, Ta, Mo or W, the gap in r²SCAN is typically 0 to 15% below the measured edge of absorption, by our tests."], "caution": "Some of these results are doubtful; see the notes after them.", "structure": {"cell": {"a": 5.137, "c": 13.885}, "sites": [["Li", "6a", 0, 0, 0], ["Nb", "6a", 0, 0, 0.2178], ["O", "18b", 0.0448, 0.3436, 0.2808]], "relaxed_in": "r²SCAN", "starting_structure": "a measured one from the Crystallography Open Database"}, "values": {"host_band_gap_eV": 6.21, "stable_charges": null, "transition_levels": [{"charges": "+4/+2", "above_valence_band_eV": 2.31, "below_conduction_band_eV": 3.9}, {"charges": "+2/0", "above_valence_band_eV": 2.7, "below_conduction_band_eV": 3.5}, {"charges": "0/-2", "above_valence_band_eV": null, "below_conduction_band_eV": null}]}, "ground_state": {"method": "r²SCAN", "program": "our DFT code", "energy_above_hull_meV_per_atom": 0, "magnetic_order": "none"}, "notes_on_the_results": {"notes": ["VASP then relaxed the perfect cell and seven of the defect's structures in DD-RSH-CAM, on the same lattice. The perfect cell's atoms moved by up to 0.04 Å, which gained 0.47 eV, and the defect's structures were given the same moves beforehand. The valence-band top is the perfect cell's highest level, moved by r²SCAN's step from its k-point to the true top. The gap of 6.21 eV is DD-RSH-CAM's by our DFT code on r²SCAN's structure, plus the 0.15 eV by which relaxing widened it at the cell's k-point. DD-RSH-CAM's share of exact exchange falls from 100% at short range to 20% at long range, which is the inverse of the crystal's electronic permittivity, and is half way between at 0.3 Å. Where a band edge is made of d levels whose shell isn't full, DD-RSH-CAM's gap can be far too wide: by 1 to 3 eV in the monoxides from MnO to NiO (Liu et al., 2020, J. Phys.: Condens. Matter 32, 015502). In our tests it is 0.7 eV too wide in TiO₂, whose shell is empty, and in LiCoO₂, whose cobalt has no moment, it is 6.5 eV where HSE06 gives 4.2.", "The study in r²SCAN has these doubts. At a charge of −2, but for the move of the conduction-band bottom to HSE06's, electrons are bound hardly more deeply than in the perfect crystal, if at all, and may lie on the host. So that charge isn't counted. Whether a charge more negative than 0 is stable isn't known, since that turns on an energy that this method can't give. The hybrid started only from its structures, so a level beside a charge of −2 isn't settled here either.", "With r²SCAN, VASP also relaxed the states that are stable or nearly so in a larger supercell, of 190 atoms whose images lie 13.7 Å apart, and corrected them likewise. That changed their energies by +0.04 eV at +4, +0.02 eV at +3, 0.00 eV at +2, −0.03 eV at +1, −0.04 eV at 0, −0.07 eV at −1 and −0.05 eV at −2. DD-RSH-CAM wasn't run in that cell, and its energies at those charges are given the same changes.", "As the Fermi level rises through the gap, the defect's charge seems to go from +4 to +2, then 0, then −2. (+4/+2) lies 2.31 eV above the valence-band top and 3.90 eV below the conduction-band bottom. It takes more than one electron at once, but there the charge +3 lies 0.06 eV higher, so near that a negative U isn't shown. (+2/0) lies 2.70 eV above the valence-band top and 3.50 eV below the conduction-band bottom. It takes more than one electron at once (negative U), and there the charge +1 lies 0.19 eV higher. (0/−2) isn't settled, and came out 5.33 eV above the valence-band top and 0.87 eV below the conduction-band bottom. It takes more than one electron at once (negative U), and there the charge −1 lies 0.17 eV higher.", "Counting from the valence-band top, the study from r²SCAN's energies, in HSE06's gap of 5.0 eV, has (+4/+2) at 1.34 eV; (+2/0) at 1.76 eV; (0/−2) at 4.47 eV. That puts (+4/+2) 3.70 eV, (+2/0) 3.27 eV and (0/−2) 0.56 eV below HSE06's conduction-band bottom. Not all of that study's levels are settled.", "At a charge of 0, it has 4 O at 1.50 to 1.58 Å, where Nb had 6 O at 1.86 to 2.13 Å (of which 2 O are now 2.80 to 2.86 Å away), and lies 0.6 Å off the site, and one O atom has moved 0.8 Å towards the defect's site. At a charge of −2, it has 3 O at 1.61 Å, where Nb had 6 O at 1.86 to 2.13 Å (of which 3 O are now 2.73 Å away), and lies 0.4 Å off the site, and one Li atom has moved 1.0 Å towards the defect's site. At a charge of +2, it has 4 O at 1.50 to 1.60 Å, where Nb had 6 O at 1.86 to 2.13 Å (of which 2 O are now 2.40 to 2.91 Å away), and lies 0.7 Å off the site, and one O atom has moved 1.5 Å towards the defect's site, and two O have formed a bond of 1.43 Å. At a charge of +4, it has 4 O at 1.50 to 1.60 Å, where Nb had 6 O at 1.86 to 2.13 Å (of which 2 O are now 2.49 to 2.80 Å away), and lies 1.1 Å off the site, and 2 O atoms have moved 1.3 to 1.7 Å off their sites, and two O have formed a bond of 1.39 Å.", "The defect's own relaxation in DD-RSH-CAM gained 0.11 eV at +4, 0.14 eV at +3, 0.12 eV at +2, 0.29 eV at +1, 0.12 eV at 0, 0.08 eV at −1 and 0.20 eV at −2.", "The following capture's numbers are only for information, and aren't settled, since one of its two states isn't counted as stable. At a charge of +2 the defect can capture an electron from the conduction-band bottom, which frees 3.32 eV. The atoms then move, by 4.5 amu^½ Å in mass-weighted distance, and give 2.35 eV to phonons, so the emission peaks at 0.97 eV. Of that relaxation, 0.20 eV is the correction for the cell's size, mostly for the ions' polarisation beyond it. The motion and its forces are only those within the cell. By the forces that set off that motion, the phonons' mean energy is 29 meV, and so the Huang–Rhys factor is 80. That makes the band 0.62 eV wide at half its height in the cold, and 0.86 eV at 300 K. The two states' parabolas cross 0.10 eV up, which is the classical barrier to capture without light. Any error in DD-RSH-CAM's gap passes into these energies. This capture is at the level (+2/+1), 2.89 eV above the valence-band top and 3.32 eV below the conduction-band bottom. That isn't among the levels above, since the state at a charge of +1 misses being stable by 0.19 eV where it comes nearest. In that state, with one unpaired electron and 76% of the atoms' spin on one O, it has 4 O at 1.50 to 1.59 Å, where Nb had 6 O at 1.86 to 2.13 Å (of which 2 O are now 2.85 Å away), and lies 0.6 Å off the site, and one O atom has moved 0.9 Å towards the defect's site.", "In the study in r²SCAN, but for the move of the valence-band top to HSE06's, the last hole at a charge of +4 is bound hardly more deeply, if at all, than one that traps itself in the perfect crystal, which gains 0.73 eV with its self-interaction avoided. So it may belong or pass to the host, and that charge may not be stable.", "This defect has no settled list of stable charges in HSE06 or DD-RSH-CAM, so the functionals aren't compared on those, or on whether it has donor or acceptor levels. Of the levels that can be compared, (+4/+2) differs most: r²SCAN, HSE06 and DD-RSH-CAM put it 27%, 29% and 37% of the way up their gaps, and differ by 10% of the gap. Levels that aren't settled in HSE06 or DD-RSH-CAM are left out of this comparison, and the functionals may differ more on those. These results aren't independent: each hybrid starts from r²SCAN's structures and spins and tries no other charge, and r²SCAN takes HSE06's band edges."]}, "run_times": {"this_property": ["Our DFT code, r²SCAN DFPT permittivity and Born charges with their ground state (10 atoms, 108 k-points, further k-points of its own for the field's response): 11 s on 4 vCPUs (Intel Xeon).", "Our DFT code, RPA@r²SCAN dielectric matrix at one q-point with its ground state (10 atoms, 4 k-points, 950 empty bands, 150 eV screening cutoff): 3 s on 16 vCPUs (AMD EPYC).", "Our DFT code, DD-RSH-CAM single point (10 atoms, 4×4×4 k-mesh): 25 s on 16 vCPUs (AMD EPYC).", "Our DFT code, DD-RSH-CAM's screened stand-in single point with band energies (10 atoms, 4×4×4 k-mesh, bands at 5 k-points): 25 s on 16 vCPUs (AMD EPYC).", "Our DFT code, r²SCAN single point (10 atoms, 108 k-points): 6 s on 4 vCPUs (AMD EPYC).", "Our DFT code, HSE06 single point with band energies (10 atoms, 4×4×4 k-mesh, bands at 5 k-points): 23 s on 16 vCPUs (AMD EPYC).", "Our DFT code, r²SCAN single point with band energies (10 atoms, 6×6×6 k-mesh, bands at 4 k-points): 8 s on 4 vCPUs (AMD EPYC).", "Our DFT code, r²SCAN DFPT Γ-point phonons, permittivity and Born charges with their ground state (10 atoms, 108 k-points, further k-points of its own for the field's response): 26 s on 4 vCPUs (AMD EPYC 9R45).", "pydefect, finite-size charge corrections, 60 runs: 2 to 4 s each on 4 vCPUs, summing to 2.5 min.", "Its runs, timed or not, include those on the perfect crystal, and the semilocal search for the defect's structures."]}}